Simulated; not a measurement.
{"formula": "NaPuMo2O8", "space_group": "I-4", "property": "orbital make-up of the electronic states", "method": {"name": "r²SCAN+U (U = 1 eV on Pu and 2.7 eV on Mo), with Löwdin's projections of the states", "program": "dft", "known_error": "We haven't tested it with a U on an f shell, and without a U another choice of orbitals often changes a share by 10 to 60% of itself, and typically moves a centre by 0.1 eV, or by 0.3 for an early metal's d and 0.7 for a metal's p."}, "notes": ["The DFT code projects the states on free atoms' orbitals, made orthogonal by Löwdin's method, and our own script averages over energy, so counts and shares are approximate.", "A shell's centre is the mean energy of the middle 80% of its filled states, over all its element's atoms, and its marks are the means around their 10% and 90% points. Its count includes its share of the bonds, so a formally empty shell has one too.", "What a shell has below the lowest energy that is counted, as in the 2s bands of N, O and F, is left out, so its count can be short.", "Energies are from the valence-band top, and states are counted down to −12 eV. A shell may have gaps between its marks, so its centre is a mean and needn't be a level. Weight in a distant band can pull a mark far out, and the centre too.", "The U lowers the filled states of the shell that it acts on and raises the empty ones, so these figures depend on its size.", "In reality the 5f states of Pu are much changed by spin–orbit coupling and by correlation, which are left out, so their figures are only a rough guide.", "The shares of the highest filled and the lowest empty state are means over any states that are degenerate with them. Those within 0.3 eV can differ, since a flatter band nearby can outweigh that state.", "The rest of the states lies in shells that aren't named, such as most elements' outer s, or in no orbital, as between the atoms. Most metals' empty p shells aren't projected on, so their neighbours' counts and shares take in part of that weight.", "The d shell of Pu is wide enough to take in part of the neighbours' states, so its weight in the filled states can be too high.", "The remaining notes are on the crystal's structure and ground state.", "With spin–orbit coupling a gap in r²SCAN+U is usually too narrow, so it needn't be nearer the real one than the gap without.", "r²SCAN+U can choose the wrong magnetic order, or give one to a crystal that really has none."], "caution": "The crystal's structure or ground state is in some doubt; see the notes after the results.", "values": {"filled_shells": {"Pu 6d": {"electrons_per_atom": 1.1, "centre_eV": -5.35, "lower_mark_eV": -6.8, "upper_mark_eV": -3.3}, "Pu 5f": {"electrons_per_atom": 5.1, "centre_eV": -0.73, "lower_mark_eV": -2.7, "upper_mark_eV": -0.1}, "Mo 4d": {"electrons_per_atom": 3.4, "centre_eV": -6.04, "lower_mark_eV": -6.8, "upper_mark_eV": -4.8}, "O 2p": {"electrons_per_atom": 4.8, "centre_eV": -4.35, "lower_mark_eV": -6.4, "upper_mark_eV": -2.7}}, "shares_within_0.3_eV_of_the_valence_band_top_percent": {"Pu 5f": 92, "O 2p": 5, "Mo 4d": 2, "the rest": 1}, "shares_within_0.3_eV_of_the_conduction_band_bottom_percent": {"Pu 5f": 40, "Mo 4d": 36, "O 2p": 16, "Pu 6d": 5, "the rest": 4}, "shares_of_the_highest_filled_state_percent": {"Pu 5f": 91, "O 2p": 6, "Mo 4d": 1, "the rest": 2}, "shares_of_the_lowest_empty_state_percent": {"Mo 4d": 54, "O 2p": 17, "Pu 5f": 13, "Pu 6d": 11, "the rest": 5}, "other_spins_edge_below_the_valence_band_top_eV": 2.37, "other_spins_edge_above_the_conduction_band_bottom_eV": 0.23, "top_and_bottom_have_opposite_spins": false}, "structure": {"cell": {"a": 5.285, "c": 11.423}, "sites": [["Na", "2a", 0, 0, 0], ["Pu", "2c", 0, 0.5, 0.25], ["Mo", "2b", 0, 0, 0.5], ["Mo", "2d", 0, 0.5, 0.75], ["O", "8g", 0.1453, 0.2372, 0.4124], ["O", "8g", 0.1543, 0.7398, 0.8328]], "relaxed_in": "r²SCAN+U (U = 1 eV on Pu and 2.7 eV on Mo)", "starting_structure": "a calculated one from the Open Quantum Materials Database"}, "ground_state": {"method": "r²SCAN+U", "program": "dft", "energy_above_hull_meV_per_atom": 0, "magnetic_order": "ferromagnetic", "kind_of_order_is_decided_in_this_method": false}, "notes_on_the_results": {"notes": ["The remaining notes are on the crystal's structure and ground state.", "The ground state's moments on plutonium are the spins alone, without the orbital moments that spin–orbit coupling brings. The real moments on plutonium, and their order, may be quite different, or they may vanish.", "The magnetic order is undecided, since the lowest states are too close to rank with confidence.", "The gap depends on the order: in r²SCAN+U and on the same k-points, another state, with opposed spins and no net moment, has a gap that is 0.14 eV wider.", "An order of the f orbitals strains the crystal by up to 0.2% and shifts atoms by up to 0.02 Å, which is averaged out in the structure that is given.", "The electrons with a U may settle in several states, and this is the lowest that a search found in this cell."]}, "run_times": {"this_property": ["r²SCAN+U single point with density of states (12 atoms, 6×6×6 k-mesh, 12×12×12 k-mesh for the density of states, spin-polarised): 1.7 min on 16 vCPUs (AMD EPYC)."]}}